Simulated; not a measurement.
{"formula": "Th2S3", "space_group": "Pnma", "property": "relaxed structure and ground state", "method": {"name": "r²SCAN", "program": "dft", "spin_orbit_shift_from": {"band gap": "r²SCAN+SOC", "formation energy": "r²SCAN+SOC"}, "in_general": "The crystal is relaxed with density functional theory in a plane-wave PAW code, using r²SCAN, a meta-GGA functional, with spin. DFT starts from a learned potential's guess (PET-MAD or PET-OMat) where that lies near the starting structure, and from the starting structure too where the guess goes far. A few collinear magnetic orders are tried wherever a moment survives, and the relaxation keeps the starting symmetry unless such an order lowers it. All this is at 0 K, for perfectly ordered crystals, without zero-point energy, spin–orbit coupling, a Hubbard U or long-range dispersion forces.", "caveats": ["The ground state's runs didn't search the filling of the open d or f shell, so a state of lower energy, perhaps with a gap, may have been missed."]}, "notes": ["Thorium has no stable isotope, so this crystal is radioactive."], "structure": {"cell": {"a": 10.877, "b": 3.932, "c": 10.982}, "sites": [["Th", "4c", 0.0186, 0.25, 0.1836], ["Th", "4c", 0.1955, 0.25, 0.5142], ["S", "4c", 0.1243, 0.25, 0.9444], ["S", "4c", 0.2812, 0.25, 0.2021], ["S", "4c", 0.447, 0.25, 0.8763]], "relaxed_in": "r²SCAN", "starting_structure": "a calculated one from the Materials Project", "before_relaxation": {"space_group": "Pnma", "cell": {"a": 10.877, "b": 3.933, "c": 10.972}, "sites": [["Th", "4c", 0.0184, 0.25, 0.1841], ["Th", "4c", 0.1953, 0.25, 0.5145], ["S", "4c", 0.1241, 0.25, 0.9446], ["S", "4c", 0.2811, 0.25, 0.2023], ["S", "4c", 0.4469, 0.25, 0.8764]]}}, "values": {"volume_Å3_per_atom": 23.48, "density_g_per_cm3": 7.92, "formation_energy_eV_per_atom": -2.229, "cohesive_energy_eV_per_atom": 6.38, "band_gap_eV": 0.0, "formation_energy_with_spin_orbit_eV_per_atom": -2.222, "band_gap_with_spin_orbit_eV": 0.0, "magnetic_order": "ferromagnetic", "net_spin_moment_μB_per_formula_unit": 0.3, "largest_atomic_spin_moment_μB": 0.06}, "notes_on_the_results": {"notes": ["Relaxed Th₂S₃: space group Pnma, 20 atoms in the primitive cell, 23.48 Å³ per atom, 7.92 g/cm³", "Neighbours: Th1 has 7 S (1 at 2.86, 4 at 2.87 and 2 at 2.91 Å) and 2 Th at 3.93 Å. Th2 has 8 S (7 at 2.86 to 2.96 and 1 at 3.55 Å). S1 has 5 Th (3 at 2.87 and 2 at 2.88 Å). S2 has 5 Th (3 at 2.86, 1 at 2.87 and 1 at 3.55 Å). S3 has 5 Th (2 at 2.91, 2 at 2.93 and 1 at 2.96 Å).", "Formation energy: −2.229 eV per atom, from fcc Th (space group Fm-3m) and orthorhombic S₈ (space group Fddd).", "Cohesive energy: 6.38 eV per atom, from free atoms. The elements' own are Th 5.94, S 2.95. Th's measured enthalpy of sublimation is 6.2 eV (the OECD NEA's Chemical Thermodynamics). The method's error in an element's own can carry over to a compound's. The calculated values leave out spin–orbit coupling, which lowers the cohesive energy of this crystal by 0.02 eV per atom, to 6.36. That estimate combines the change in its formation energy with those in the elements' own cohesive energies.", "Magnetism: undecided, since the lowest states are too close to rank with confidence. One has no moments, and the results here are for another, which is ferromagnetic, with a net moment of 0.30 μB per formula unit (μ₀M = 0.030 T). The pairs that S bridges at over 140° are Th–S–Th at 5.63 to 5.70 Å (154 to 165°). The moments within atomic spheres, whose radii are about 0.4 of each atom's shortest bond and so grow with it, are Th1 0.06, Th2 0.04 μB. DFT often gives a metal weak moments that the real one lacks, so these may not be real.", "No state is clearly lower than this one, of those found from eight collinear starts. On the structure relaxed from parallel spins, rougher runs with fewer k-points give the states these energies in meV per Th: parallel, 0; no moments, +3.4. With the full k-points, and relaxed only where that promised a gain, the best other state lies 2.4 meV per Th higher. One rougher run, whose opposed spins are slight within the atomic spheres, ended 2.9 meV per Th above parallel spins, and isn't counted among the other states.", "Band gap (r²SCAN): none, so it is a metal. The density of states at the Fermi level, averaged over about 0.1 eV, is 0.43 per eV per atom. Its spin polarisation is 22%, in favour of the minority spin.", "In r²SCAN it is a metal with spin–orbit coupling and without it. The coupling hardly changes the density of states at the Fermi level.", "Spin moments in μB with the coupling (and without it, on the same k-mesh), started from the ground state's own along c: net 0.30 (0.31) per formula unit. Orbital moments aren't counted.", "In r²SCAN the coupling raises the formation energy by 0.007 eV per atom, to −2.222."]}, "run_times": {"this_calculation": ["r²SCAN single point, 2 runs (20 atoms): 43 s (24 k-points, spin-polarised) and 43 s (84 k-points, light settings) on 4 vCPUs.", "r²SCAN single point, 10 runs (20 atoms): from 15 s to 79 s (both of those: 84 k-points, spin-polarised, light settings) on 16 vCPUs, summing to 6.3 min.", "r²SCAN relaxation, 2 runs (20 atoms, 90 k-points, 6 steps): 19 s and 45 s (spin-polarised) on 16 vCPUs (AMD EPYC).", "r²SCAN single point (20 atoms, 84 k-points, spin-polarised, light settings): 2.4 min on 16 vCPUs (Intel Xeon).", "r²SCAN single point with band energies (20 atoms, 216 k-points, bands at 120 k-points, spin-polarised): 93 s on 16 vCPUs (AMD EPYC).", "r²SCAN single point with density of states (20 atoms, 48 k-points, 384-point k-mesh for the density of states, spin-polarised): 49 s on 16 vCPUs (AMD EPYC).", "r²SCAN+SOC single point with density of states (20 atoms, 48 k-points, 384-point k-mesh for the density of states): 12 min on 16 vCPUs (AMD EPYC).", "Together these used 6.5 vCPU-hours."]}}